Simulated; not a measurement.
{"formula": "CeMgI6", "space_group": "P-31m", "property": "spin–orbit splittings at the band edges", "method": {"name": "r²SCAN with spin–orbit coupling", "program": "dft", "known_error": "In our tests on 11 semiconductors with no atom heavier than tellurium, r²SCAN's split-off energies were typically 5% under the measured ones (in Carrier and Wei, arXiv:cond-mat/0403409), while its gaps are usually too narrow, and its spin splittings have had only one test against measurement (Sakano et al., arXiv:1205.3005)."}, "notes": ["The bands, and so the gap, were made self-consistent with spin–orbit coupling, with no atom moved.", "The crystal has an inversion, which with time reversal keeps every level twofold, so no band's spins are split.", "The remaining notes are on the crystal's structure and ground state.", "r²SCAN leaves the 4f electron of trivalent Ce at the Fermi level, which can make an insulator a metal. A partly filled 4f shell has several states in r²SCAN, and a calculation can end in one that is up to 0.1 eV per atom above the lowest."], "caution": "The crystal's structure or ground state is in some doubt; see the notes after the results.", "structure": {"cell": {"a": 7.258, "c": 7.221}, "sites": [["Ce", "1a", 0, 0, 0], ["Mg", "1b", 0, 0, 0.5], ["I", "6k", 0.3257, 0, 0.2602]], "relaxed_in": "r²SCAN+rVV10", "starting_structure": "a calculated one from the Alexandria database"}, "values": {"r²SCAN_gap_without_the_coupling_eV": 0.69, "r²SCAN_gap_with_the_coupling_eV": 0.66, "valence_top_at": "K", "conduction_bottom_at": "Γ", "valence_spin_splitting_meV": 0, "valence_spin_splitting_coefficient_α_eV_Å": 0, "conduction_spin_splitting_meV": 0, "conduction_spin_splitting_coefficient_α_eV_Å": 0}, "ground_state": {"method": "r²SCAN+rVV10", "program": "dft", "energy_above_hull_meV_per_atom": 69, "magnetic_order": "none"}, "notes_on_the_results": {"notes": ["Without the coupling, neither edge is a threefold level that lies clear of the other bands, so no split-off energy is given.", "The remaining notes are on the crystal's structure and ground state.", "The crystal's relaxation began in space group C2/m with 8 atoms in the primitive cell, and ended within 0.03 Å of the higher symmetry of space group P-31m.", "At its size, the gap in r²SCAN+rVV10 is typically 20 to 40% too narrow, by our tests, and can be under half the real one.", "Its Ce comes out tetravalent, with no moment, which is doubtful in a compound without N, O, F or Cl: in our tests Ce was trivalent in all 30 such compounds that had a gap and a measured structure, though most of their formulas ask for that. So the real crystal, if it exists, may have moments on Ce, and then a narrower gap or none, whatever the method's usual error."]}, "run_times": {"this_property": ["r²SCAN single point, 2 runs (8 atoms): 7 s (32 k-points) and 18 s (5×5×5 k-mesh) on 4 vCPUs (Intel Xeon).", "r²SCAN single point with band energies (8 atoms, 72 k-points, bands at 137 k-points): 16 s on 16 vCPUs (Intel Xeon).", "r²SCAN single point with band energies (8 atoms, 72 k-points, bands at 21 k-points): 13 s on 4 vCPUs (Intel Xeon).", "r²SCAN+SOC single point with band energies (8 atoms, 45 k-points, with a search for the band edges over many further k-points): 24 s on 16 vCPUs (Intel Xeon).", "Together these used 13 vCPU-minutes."]}}